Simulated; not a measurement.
{"formula": "Ni2Rh4IrPt2", "space_group": "C2/m", "property": "Bader charges", "method": {"name": "r²SCAN, with Bader's analysis of the density", "program": "our DFT code", "known_error": "In our tests on over 100 crystals, our DFT code's and VASP's mean charges of an element differed by 0.01 e in the median, and by about 0.3 e at most, in perchlorates, where our DFT code's match a calculation with all the electrons."}, "notes": ["A Bader charge is not an oxidation state: in a salt it's usually smaller, and in an alloy it also counts how the atoms share the space.", "Our own script averages the atoms' charges, and gives any maximum of the density on a bond between two like atoms of a non-metal or metalloid to those atoms.", "Electrons between the atoms, as in an electride, count as an atom's unless the density has a maximum there.", "The values leave out spin–orbit coupling.", "The remaining notes are on the crystal's structure and ground state.", "r²SCAN can give a metal moments that are too large, or that the real one lacks, and can choose the wrong order."], "caution": "The crystal's structure or ground state is in some doubt; see the notes after the results.", "structure": {"cell": {"a": 11.449, "b": 3.786, "c": 5.947, "beta": 108.21}, "sites": [["Ni", "4i", 0.1078, 0, 0.6628], ["Rh", "4i", 0.2217, 0, 0.3425], ["Rh", "4i", 0.4443, 0, 0.6596], ["Ir", "2a", 0, 0, 0], ["Pt", "4i", 0.3344, 0, 0.0037]], "relaxed_in": "r²SCAN", "starting_structure": "a calculated one from the Alexandria database"}, "values": {"mean_charges_e": {"Ni": 0.32, "Rh": 0.02, "Ir": -0.09, "Pt": -0.31}, "mean_basin_volumes_Å3": {"Ni": 10.3, "Rh": 13.8, "Ir": 15.2, "Pt": 15.7}}, "ground_state": {"method": "r²SCAN", "program": "our DFT code", "energy_above_hull_meV_per_atom": 69, "magnetic_order": "ferromagnetic", "kind_of_order_is_decided_in_this_method": false}, "notes_on_the_results": {"notes": ["The remaining notes are on the crystal's structure and ground state.", "The magnetic order is undecided, since the lowest states are too close to rank with confidence."]}, "run_times": {"this_property": ["Our DFT code, r²SCAN single point with Bader charges (9 atoms, 864 k-points, spin-polarised): 71 s on 16 vCPUs (AMD EPYC)."]}}